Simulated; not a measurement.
{"formula": "HfZrCu4Al2", "space_group": "P-6m2", "property": "Bader charges", "method": {"name": "r²SCAN, with Bader's analysis of the density", "program": "our DFT code", "known_error": "In our tests on over 100 crystals, our DFT code's and VASP's mean charges of an element differed by 0.01 e in the median, and by about 0.3 e at most, in perchlorates, where our DFT code's match a calculation with all the electrons."}, "notes": ["A Bader charge is not an oxidation state: in a salt it's usually smaller, and in an alloy it also counts how the atoms share the space.", "Our own script averages the atoms' charges, and gives any maximum of the density on a bond between two like atoms of a non-metal or metalloid to those atoms.", "Electrons between the atoms, as in an electride, count as an atom's unless the density has a maximum there.", "The values leave out spin–orbit coupling."], "structure": {"cell": {"a": 4.186, "c": 7.964}, "sites": [["Hf", "1a", 0, 0, 0], ["Zr", "1d", "1/3", "2/3", 0.5], ["Cu", "2g", 0, 0, 0.3364], ["Cu", "2h", "1/3", "2/3", 0.1592], ["Al", "2i", "2/3", "1/3", 0.2494]], "relaxed_in": "r²SCAN", "starting_structure": "a calculated one from the Open Quantum Materials Database"}, "values": {"mean_charges_e": {"Hf": 1.59, "Zr": 1.55, "Cu": -1.4, "Al": 1.23}, "mean_basin_volumes_Å3": {"Hf": 14.3, "Zr": 14.3, "Cu": 17.9, "Al": 10.2}}, "ground_state": {"method": "r²SCAN", "program": "our DFT code", "energy_above_hull_meV_per_atom": 10, "magnetic_order": "none"}, "run_times": {"this_property": ["Our DFT code, r²SCAN single point with Bader charges (8 atoms, 1,008 k-points): 40 s on 4 vCPUs (AMD EPYC)."]}}